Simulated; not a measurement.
{"formula": "Cs2Rb3LiI6", "space_group": "C2/m", "property": "Bader charges", "method": {"name": "r²SCAN+rVV10, with Bader's analysis of the density", "program": "our DFT code", "known_error": "In our tests on over 100 crystals, our DFT code's and VASP's mean charges of an element differed by 0.01 e in the median, and by about 0.3 e at most, in perchlorates, where our DFT code's match a calculation with all the electrons."}, "notes": ["A Bader charge is not an oxidation state: in a salt it's usually smaller, and in an alloy it also counts how the atoms share the space.", "Our own script averages the atoms' charges, and gives any maximum of the density on a bond between two like atoms of a non-metal or metalloid to those atoms.", "The values leave out spin–orbit coupling.", "The remaining notes are on the crystal's structure and ground state.", "The gap of a halide in r²SCAN+rVV10 is typically 25 to 35% too narrow, by our tests.", "With spin–orbit coupling a gap in r²SCAN+rVV10 is usually too narrow, so it needn't be nearer the real one than the gap without."], "structure": {"cell": {"a": 9.013, "b": 15.502, "c": 8.731, "beta": 110.13}, "sites": [["Cs", "4g", 0, 0.1642, 0], ["Rb", "2c", 0, 0, 0.5], ["Rb", "4h", 0, 0.3253, 0.5], ["Li", "2b", 0, 0.5, 0], ["I", "4i", 0.3014, 0, 0.2283], ["I", "8j", 0.2674, 0.1513, 0.7554]], "relaxed_in": "r²SCAN+rVV10", "starting_structure": "a calculated one from the Alexandria database"}, "values": {"mean_charges_e": {"Cs": 0.8, "Rb": 0.82, "Li": 0.93, "I": -0.83}, "mean_basin_volumes_Å3": {"Cs": 40.7, "Rb": 31.4, "Li": 5.3, "I": 63.0}}, "ground_state": {"method": "r²SCAN+rVV10", "program": "our DFT code", "energy_above_hull_meV_per_atom": 71, "magnetic_order": "none"}, "notes_on_the_results": {"notes": ["The basins leave out 2% of the cell, where the density is under 0.001 electrons per bohr³."]}, "run_times": {"this_property": ["Our DFT code, r²SCAN+rVV10 single point with Bader charges (12 atoms, 80 k-points): 19 s on 16 vCPUs (Intel Xeon)."]}}